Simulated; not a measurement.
{"formula": "C9H14Cl6N2O4", "space_group": "P2_1", "property": "refractive index and optical absorption", "method": {"name": "r²SCAN+rVV10 by independent particles, moved to HSE06's gap, without excitons, local fields, phonons or spin–orbit coupling", "program": "dft", "known_error": "In our tests on three crystals of molecules or rare-gas atoms the refractive index was 6 to 9% too high, partly because their relaxed cells are denser than the measured ones."}, "notes": ["The onsets rest on HSE06's gap, which is too narrow in such crystals, and leave out excitons, which lower a real edge and so take back much of that error, or reverse it. In our two tests, that gap lay 0.3 and 0.4 eV above the measured edge of absorption.", "Coordinates of k are in the reciprocal axes of the conventional cell.", "The remaining notes are on the crystal's structure and ground state.", "In a crystal of molecules, the gap in r²SCAN+rVV10 was typically 35 to 45% narrower than by G₀W₀ in our tests."], "structure": {"cell": {"a": 6.284, "b": 18.909, "c": 6.79, "beta": 96.23}, "sites": [["C", "2a", 0.1306, 0, 0.153], ["C", "2a", 0.148, 0.5283, 0.3453], ["C", "2a", 0.1458, 0.65, 0.2216], ["C", "2a", 0.2475, 0.9302, 0.2377], ["C", "2a", 0.2563, 0.2232, 0.3173], ["C", "2a", 0.3504, 0.6353, 0.1301], ["C", "2a", 0.354, 0.5128, 0.2574], ["C", "2a", 0.364, 0.4357, 0.2026], ["C", "2a", 0.3622, 0.149, 0.3725], ["H", "2a", -0.0128, 0.6123, 0.4563], ["H", "2a", 0.0053, 0.6386, 0.117], ["H", "2a", 0.0083, 0.5155, 0.2413], ["H", "2a", 0.1412, 0.4982, 0.4808], ["H", "2a", 0.1408, 0.7052, 0.268], ["H", "2a", 0.2365, 0.4219, 0.087], ["H", "2a", 0.2559, 0.6162, 0.509], ["H", "2a", 0.2418, 0.5452, -0.0313], ["H", "2a", 0.3452, 0.4037, 0.3329], ["H", "2a", 0.3552, 0.6655, 0.9944], ["H", "2a", 0.4917, 0.6482, 0.2318], ["H", "2a", 0.4911, 0.5279, 0.3624], ["H", "2a", 0.5092, 0.5494, 0.02], ["H", "2a", 0.5172, 0.4222, 0.1519], ["O", "2a", 0.0531, 0.5087, 0.7991], ["O", "2a", 0.2285, 0.0359, 0.0387], ["O", "2a", 0.2621, 0.1099, 0.4774], ["O", "2a", 0.4572, 0.6403, 0.6824], ["N", "2a", 0.1327, 0.6041, 0.3977], ["N", "2a", 0.3654, 0.5591, 0.0788], ["Cl", "2a", 0.0285, 0.7193, 0.7174], ["Cl", "2a", 0.1631, 0.9017, 0.4654], ["Cl", "2a", 0.1759, 0.8627, 0.0546], ["Cl", "2a", 0.3371, 0.2778, 0.529], ["Cl", "2a", 0.3473, 0.2608, 0.1028], ["Cl", "2a", 0.4711, 0.4412, 0.7331]], "relaxed_in": "r²SCAN+rVV10", "starting_structure": "a measured one from the Crystallography Open Database"}, "values": {"refractive_index_at_long_wavelengths": 1.65, "electronic_permittivity": 2.72, "refractive_index_at_589_nm": 1.67, "refractive_index_at_589_nm_by_polarisation": {"along b": 1.63, "at 36° from c": 1.65, "at 29° from a": 1.72}, "birefringence_at_long_wavelengths": 0.086, "birefringence_at_589_nm": 0.091, "abbe_number": 54, "onset_of_direct_absorption_at_1_per_μm_eV": 5.76, "onset_above_band_gap_eV": 0.11, "onset_of_direct_absorption_at_10_per_μm_eV": 6.47, "direct_absorption_at_589_nm_per_μm": 0, "efficiency_of_an_ideal_solar_cell_0.5_μm_thick_by_direct_absorption_percent": 0.0}, "ground_state": {"method": "r²SCAN+rVV10", "program": "dft", "energy_above_hull_meV_per_atom": 232, "magnetic_order": "none"}, "notes_on_the_results": {"notes": ["Every transition is moved up by 1.28 eV, which makes the least direct gap 5.66 eV, as in HSE06. That is also its band gap, to within 0.02 eV.", "The transition across r²SCAN+rVV10's least direct gap, at the zone-boundary point k = (0.5, 0, 0), is weak: its Kane energy 2|p|²/m is 0.02 eV, as a mean over polarisations. Several states lie at each end, and the Kane energy is summed over those at one end. The first transition at that point whose mean Kane energy is 1 eV or more lies 1.50 eV higher.", "Some polarisation reaches 1 per μm at 5.69 eV, and at 5.90 eV all of them do, a spread of 0.21 eV. The first polarisation lies along b and the last nearly perpendicular to the ab plane, 90° apart.", "Up to 13 eV, the mean ε₂, smoothed by 0.1 eV, has peaks of 1.5 at 7.4 eV, 2.3 at 9.5 eV and 4.4 at 11.9 eV.", "The remaining notes are on the crystal's structure and ground state.", "Its volume ends 8% smaller than in the measured structure from which it began. The calculation leaves out thermal and zero-point expansion."]}, "run_times": {"this_property": ["HSE06 single point with band energies (70 atoms, 9 k-points, bands at 8 k-points): 67 s on 32 vCPUs (Intel Xeon).", "r²SCAN+rVV10 single point with independent-particle optics (70 atoms, 20 k-points, 310 bands, k·p interpolation between the k-points): 2.2 min on 16 vCPUs (Intel Xeon).", "r²SCAN+rVV10 single point with independent-particle optics (70 atoms, 20 k-points, 1 k-point for the optics, 111 empty bands): 83 s on 16 vCPUs (Intel Xeon).", "Together these used 93 vCPU-minutes."]}}